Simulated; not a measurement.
{"formula": "Sr3BiN", "space_group": "Pm-3m", "property": "spin–orbit splittings at the band edges", "method": {"name": "r²SCAN with spin–orbit coupling", "program": "dft", "known_error": "In our tests on 11 semiconductors with no atom heavier than tellurium, r²SCAN's split-off energies were typically 5% under the measured ones (in Carrier and Wei, arXiv:cond-mat/0403409), while its gaps are usually too narrow, and its spin splittings have had only one test against measurement (Sakano et al., arXiv:1205.3005)."}, "notes": ["The bands, and so the gap, were made self-consistent with spin–orbit coupling, with no atom moved.", "The crystal has an inversion, which with time reversal keeps every level twofold, so no band's spins are split.", "The remaining notes are on the crystal's structure and ground state.", "The ground state's two gaps alone don't show whether spin–orbit coupling has inverted the bands.", "Without spin–orbit coupling, the gap in r²SCAN+rVV10 of a compound of Pb, Bi or Po can be far wider than the real one, as it is in PbTe and Bi₂Te₃.", "With spin–orbit coupling a gap in r²SCAN+rVV10 is usually too narrow, unless the bands are inverted, so it needn't be nearer the real one than the gap without."], "caution": "Some of these results are doubtful; see the notes after them.", "values": {"r²SCAN_gap_without_the_coupling_eV": 0.57, "r²SCAN_gap_with_the_coupling_eV": 0.36, "valence_top_at": "Γ", "conduction_bottom_at": "Γ", "valence_spin_splitting_meV": 0, "valence_spin_splitting_coefficient_α_eV_Å": 0, "conduction_spin_splitting_meV": 0, "conduction_spin_splitting_coefficient_α_eV_Å": 0}, "measured": ["Measured: band gap 0.89 eV (powder, diffuse reflectance).", "Measured: optical gap 0.89 eV (at an unstated temperature, by diffuse reflectance, on a powder)."], "structure": {"cell": {"a": 5.199}, "sites": [["Sr", "3c", 0, 0.5, 0.5], ["Bi", "1a", 0, 0, 0], ["N", "1b", 0.5, 0.5, 0.5]], "relaxed_in": "r²SCAN+rVV10", "starting_structure": "a calculated one from the Materials Project"}, "ground_state": {"method": "r²SCAN+rVV10", "program": "dft", "energy_above_hull_meV_per_atom": 0, "magnetic_order": "none"}, "notes_on_the_results": {"notes": ["In so narrow a gap the coupling may have inverted the bands, which this calculation doesn't check.", "Without the coupling, the valence edge at Γ is a threefold level. With it, the second pair of levels there lies under 1 meV lower than the first, and the third 388 meV lower. The closest fit to one threefold level has a split-off energy of 388 meV. That doesn't count as a value, since without the coupling another level lies 1.00 eV lower, and the coupling here may be strong enough to mingle the two.", "Without the coupling, the conduction edge isn't a threefold level that lies clear of the other bands, so it gets no split-off energy.", "The remaining notes are on the crystal's structure and ground state.", "Learned potentials relaxed some other structures of this formula and put them higher, and DFT didn't calculate them, so one may still be lower."]}, "run_times": {"this_property": ["r²SCAN single point, 2 runs (5 atoms): 2 s (54 k-points) and 2 s (256 k-points) on 4 vCPUs.", "r²SCAN single point with band energies, 2 runs (5 atoms, 256 k-points): 2 s (bands at 2 k-points) and 6 s (bands at 44 k-points) on 4 vCPUs.", "r²SCAN+SOC single point with band energies (5 atoms, 108 k-points, with a search for the band edges): 18 s on 16 vCPUs (Intel Xeon).", "Together these used 5.6 vCPU-minutes."]}}